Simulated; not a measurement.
{"formula": "AgAlGeO4", "space_group": "I-4", "property": "refractive index and optical absorption", "method": {"name": "r²SCAN by independent particles, moved to HSE06's gap, without excitons, local fields, phonons or spin–orbit coupling", "program": "dft", "known_error": "In our tests on 54 crystals with direct gaps over 1.2 eV, it missed the refractive index measured below the gap by 3% on average, while Abbe numbers were about a quarter too high, and absorption near the edge was often only half the measured."}, "notes": ["The onsets share the error of HSE06's gap. In our tests on 80 compounds of Cu or Ag, HSE06 missed the measured gap by 0.35 eV on average, and was usually too narrow.", "The remaining notes are on the crystal's structure and ground state.", "r²SCAN puts Cu's and Ag's filled d levels too high, so such a compound's gap is typically 0.8 to 1.5 eV too narrow, and can close."], "caution": "Some of these results are doubtful; see the notes after them.", "values": {"refractive_index_at_long_wavelengths": 1.7, "electronic_permittivity": 2.89, "refractive_index_at_589_nm": 1.72, "refractive_index_at_589_nm_by_polarisation": {"across c": 1.73, "along c": 1.72}, "birefringence_at_long_wavelengths": 0.008, "birefringence_at_589_nm": 0.009, "abbe_number": 42, "onset_of_direct_absorption_at_1_per_μm_eV": 4.19, "onset_above_band_gap_eV": 0.72, "onset_of_direct_absorption_at_10_per_μm_eV": 6.08, "direct_absorption_at_589_nm_per_μm": 0, "efficiency_of_an_ideal_solar_cell_0.5_μm_thick_by_direct_absorption_percent": 0.0}, "structure": {"cell": {"a": 5.059, "c": 7.82}, "sites": [["Ag", "2a", 0, 0, 0], ["Al", "2b", 0, 0, 0.5], ["Ge", "2c", 0, 0.5, 0.25], ["O", "8g", 0.1417, 0.2533, 0.3764]], "relaxed_in": "r²SCAN", "starting_structure": "a calculated one from the Alexandria database"}, "ground_state": {"method": "r²SCAN", "program": "dft", "energy_above_hull_meV_per_atom": 63, "magnetic_order": "none"}, "notes_on_the_results": {"notes": ["Every transition is moved up by 1.36 eV, which makes the least direct gap 3.92 eV, as in HSE06. The band gap in HSE06 is 3.46 eV, and without phonons nothing is absorbed between the two.", "The transition across r²SCAN's least direct gap, at Γ, is weak: its Kane energy 2|p|²/m is 0.24 eV, as a mean over polarisations (0.00 across c and 0.72 along c). The first transition at that point whose mean Kane energy is 1 eV or more lies 1.94 eV higher.", "Some polarisation reaches 1 per μm at 3.95 eV, and at 4.32 eV all of them do, a spread of 0.37 eV. By axis, it is first reached at 4.32 eV across c and 3.95 eV along c.", "Up to 11 eV, the mean ε₂, smoothed, has a peak of 3.2 at 10.0 eV.", "Spin–orbit coupling, which is left out, narrows the band gap by 0.07 eV, and may move the onsets by as much."]}, "run_times": {"this_property": ["HSE06 single point with band energies (7 atoms, 5×5×5 k-mesh, bands at 5 k-points): 20 s on 16 vCPUs (AMD EPYC).", "r²SCAN single point with independent-particle optics, 2 runs (7 atoms, 6×6×6 k-mesh): 9 s (1 k-point for the optics, 12 empty bands) and 71 s (22 empty bands) on 4 vCPUs (AMD EPYC).", "Together these used 11 vCPU-minutes."]}}